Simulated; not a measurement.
{"formula": "ScTaO4", "space_group": "Pnc2", "property": "Raman spectrum", "method": {"name": "harmonic modes at Γ, from force constants, Born charges and Raman tensors by perturbation theory in r²SCAN, with Placzek's formula for a powder's areas at 532 nm and 300 K, off resonance", "program": "The DFT code, with our own scripts for the modes, their symmetries and their areas", "known_error": "In our tests on 40 insulators, half of 110 measured Raman lines were met within 1.4%, and nine in ten within 7%; the line of largest area was the one that is measured strongest in 8 of 10 crystals (whose spectra we took from memory), and no efficiency was set against a measured one."}, "notes": ["Strongest means of largest area. Widths aren't calculated, and a narrow line may stand taller.", "Only a few kinds of bond are examined in naming a mode's motion, so it may also stretch others.", "Polar modes are given at their transverse frequencies, with only the Raman area that is scattered within about 15 cm⁻¹ of those. Their longitudinal and oblique waves scatter at other frequencies, and are left out of the lines, the total and the shares.", "The values leave out spin–orbit coupling.", "The remaining notes are on the crystal's structure and ground state.", "In a wide-gap oxide of Ti, V, Nb, Ta, Mo or W, the gap in r²SCAN is typically 0 to 15% below the measured edge of absorption, by our tests."], "caution": "Some of these results are doubtful; see the notes after them.", "structure": {"cell": {"a": 5.141, "b": 4.781, "c": 5.686}, "sites": [["Sc", "2a", 0, 0, 0], ["Ta", "2b", 0.5, 0, 0.354], ["O", "4c", 0.1862, 0.212, 0.2857], ["O", "4c", 0.342, 0.738, 0.5638]], "relaxed_in": "r²SCAN", "starting_structure": "a calculated one from the Alexandria database"}, "values": {"lines_allowed_by_symmetry": 33, "strongest_line_cm-1": 287, "strongest_line_percent_of_area": 12, "strongest_line_efficiency_1e-9_per_cm_per_sr": 120, "total_efficiency_1e-9_per_cm_per_sr": 1000, "lines": [{"frequency_cm-1": 138, "symmetry": "B1", "area_percent_of_strongest": 4, "kinetic_energy_and_motion": "Ta 69%, Sc 20%"}, {"frequency_cm-1": 141, "symmetry": "B2", "area_percent_of_strongest": 26, "kinetic_energy_and_motion": "Ta 76%, O 17%"}, {"frequency_cm-1": 146, "symmetry": "A1", "area_percent_of_strongest": 54, "kinetic_energy_and_motion": "Sc 49%, Ta 28%, O 23%"}, {"frequency_cm-1": 192, "symmetry": "B1", "area_percent_of_strongest": 2, "kinetic_energy_and_motion": "O 86%"}, {"frequency_cm-1": 195, "symmetry": "A2", "area_percent_of_strongest": 11, "kinetic_energy_and_motion": "Ta 90%"}, {"frequency_cm-1": 196, "symmetry": "B2", "area_percent_of_strongest": 8, "kinetic_energy_and_motion": "O 44%, Ta 43%"}, {"frequency_cm-1": 214, "symmetry": "B1", "area_percent_of_strongest": 3, "kinetic_energy_and_motion": "O 80%, Sc 16%"}, {"frequency_cm-1": 229, "symmetry": "B2", "area_percent_of_strongest": 1, "kinetic_energy_and_motion": "Sc 65%, O 30%"}, {"frequency_cm-1": 261, "symmetry": "B2", "area_percent_of_strongest": 54, "kinetic_energy_and_motion": "Sc 85%"}, {"frequency_cm-1": 279, "symmetry": "A1", "area_percent_of_strongest": 14, "kinetic_energy_and_motion": "O 72%, Sc 27%"}, {"frequency_cm-1": 283, "symmetry": "B1", "area_percent_of_strongest": 16, "kinetic_energy_and_motion": "O 55%, Sc 30%, Ta 15%"}, {"frequency_cm-1": 287, "symmetry": "A1", "area_percent_of_strongest": 100, "kinetic_energy_and_motion": "O 93%"}, {"frequency_cm-1": 309, "symmetry": "B2", "area_percent_of_strongest": 13, "kinetic_energy_and_motion": "O 96%"}, {"frequency_cm-1": 309, "symmetry": "A2", "area_percent_of_strongest": 25, "kinetic_energy_and_motion": "Sc 77%, O 21%"}, {"frequency_cm-1": 341, "symmetry": "A2", "area_percent_of_strongest": "<1", "kinetic_energy_and_motion": "O 88%"}, {"frequency_cm-1": 346, "symmetry": "B1", "area_percent_of_strongest": 3, "kinetic_energy_and_motion": "Sc 66%, O 21%"}, {"frequency_cm-1": 393, "symmetry": "A2", "area_percent_of_strongest": 29, "kinetic_energy_and_motion": "O 95%"}, {"frequency_cm-1": 409, "symmetry": "B1", "area_percent_of_strongest": 29, "kinetic_energy_and_motion": "O 81%"}, {"frequency_cm-1": 414, "symmetry": "A1", "area_percent_of_strongest": 28, "kinetic_energy_and_motion": "O 92%"}, {"frequency_cm-1": 415, "symmetry": "B2", "area_percent_of_strongest": 12, "kinetic_energy_and_motion": "O 90%"}, {"frequency_cm-1": 427, "symmetry": "B1", "area_percent_of_strongest": 39, "kinetic_energy_and_motion": "O 58%, Sc 31%"}, {"frequency_cm-1": 444, "symmetry": "A1", "area_percent_of_strongest": 76, "kinetic_energy_and_motion": "O 100%; stretches Ta–O"}, {"frequency_cm-1": 469, "symmetry": "A2", "area_percent_of_strongest": 27, "kinetic_energy_and_motion": "O 95%"}, {"frequency_cm-1": 482, "symmetry": "B2", "area_percent_of_strongest": 26, "kinetic_energy_and_motion": "O 97%"}, {"frequency_cm-1": 498, "symmetry": "B2", "area_percent_of_strongest": 44, "kinetic_energy_and_motion": "O 94%; stretches Ta–O"}, {"frequency_cm-1": 523, "symmetry": "B1", "area_percent_of_strongest": 27, "kinetic_energy_and_motion": "O 93%; stretches Ta–O"}, {"frequency_cm-1": 590, "symmetry": "A2", "area_percent_of_strongest": 2, "kinetic_energy_and_motion": "O 99%"}, {"frequency_cm-1": 604, "symmetry": "A1", "area_percent_of_strongest": 32, "kinetic_energy_and_motion": "O 98%; stretches Ta–O"}, {"frequency_cm-1": 617, "symmetry": "B2", "area_percent_of_strongest": 25, "kinetic_energy_and_motion": "O 98%; stretches Ta–O"}, {"frequency_cm-1": 621, "symmetry": "A2", "area_percent_of_strongest": 3, "kinetic_energy_and_motion": "O 96%; stretches Ta–O"}, {"frequency_cm-1": 669, "symmetry": "B1", "area_percent_of_strongest": 34, "kinetic_energy_and_motion": "O 94%; stretches Ta–O"}, {"frequency_cm-1": 741, "symmetry": "A1", "area_percent_of_strongest": 82, "kinetic_energy_and_motion": "O 100%; stretches Ta–O"}, {"frequency_cm-1": 856, "symmetry": "A2", "area_percent_of_strongest": 3, "kinetic_energy_and_motion": "O 99%; stretches Ta–O"}], "optical_modes_by_where_symmetry_allows_them": {"Raman": "8A2", "Raman and infrared": "7A1 + 9B1 + 9B2"}, "mean_electronic_permittivity": 4.73}, "ground_state": {"method": "r²SCAN", "program": "dft", "energy_above_hull_meV_per_atom": 17, "magnetic_order": "none"}, "notes_on_the_results": {"notes": ["The line at 741 cm⁻¹ is 82% as strong as the strongest, so a small error could make them change places.", "In the vibration at 287 cm⁻¹, with the largest move of an atom taken as 0.1 Å, the first-order changes of length include −0.02 to +0.03 Å for Ta–O (1.91 to 2.16 Å long, and changing most at 1.91) and 0.00 to +0.02 Å for Sc–O (2.07 to 2.14 Å long, and changing most at 2.13).", "For the three strongest lines, the sites with at least 15% of the kinetic energy are: O2 (91%) in the A1 line at 287 cm⁻¹; O1 (74%) and O2 (26%) in the A1 line at 741 cm⁻¹; O2 (77%) and O1 (22%) in the A1 line at 444 cm⁻¹. An element's sites are numbered in the structure's order.", "A separate calculation of its harmonic spectrum, by frozen waves, found no imaginary mode at its own wavevectors.", "The remaining notes are on the crystal's structure and ground state.", "The crystal lies 17 meV per atom above another structure of this formula, one from the Materials Project in space group P2/c."]}, "run_times": {"this_property": ["r²SCAN DFPT Γ-point phonons, permittivity and Born charges with their ground state (12 atoms, 72 k-points, further k-points of its own for the field's response): 25 s on 16 vCPUs (AMD EPYC).", "r²SCAN DFPT Raman tensors and χ⁽²⁾ with their ground state (12 atoms, 36 k-points, 80-point k-mesh for the density and further k-points of its own for the field's response): 34 s on 16 vCPUs (AMD EPYC).", "Together these used 16 vCPU-minutes."]}}